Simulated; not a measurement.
{"formula": "Rb2Mg3GeAs4", "space_group": "C222", "property": "effective masses", "method": {"name": "r²SCAN+rVV10 without spin–orbit coupling or phonons, as the bare bands' conductivity masses, averaged over each edge's carriers at 300 K", "program": "The DFT code and BoltzTraP2 26.3.1", "known_error": "In our tests against HSE06 with spin–orbit coupling, r²SCAN's mean masses were 8% off for the electrons of 12 semiconductors and 13% off for the holes of nine, which were mostly too light."}, "notes": ["A carrier's mass is the harmonic mean over directions.", "The distance to the next band is the least at one k-point, among the states within 0.1 eV of the edge.", "Coordinates of k are in the reciprocal axes of the conventional cell."], "caution": "Some of these results are doubtful; see the notes after them.", "values": {"electron_mass_mₑ": 0.44, "electron_masses_by_direction_mₑ": {"along a": 0.31, "along c": 0.31, "along b": 2.4}, "electron_density_of_states_mass_mₑ": 0.92, "effective_density_of_conduction_states_at_300_K_per_cm3": 2.2e+19, "conduction_bottom_at": "near k = (0.5, 0, 0.5)", "distance_to_the_next_conduction_band_eV": 1.16, "hole_mass_mₑ": 0.78, "hole_masses_by_direction_mₑ": {"along b": 0.47, "along a": 0.99, "along c": 1.4}, "hole_density_of_states_mass_mₑ": 1.5, "effective_density_of_valence_states_at_300_K_per_cm3": 4.6e+19, "valence_top_at": "near k = (0, 0, 0.36)", "distance_to_the_next_valence_band_eV": 0.16}, "structure": {"cell": {"a": 6.097, "b": 14.47, "c": 6.094}, "sites": [["Rb", "4k", 0.25, 0.25, 0.2545], ["Mg", "2a", 0, 0, 0], ["Mg", "2b", 0, 0.5, 0], ["Mg", "2c", 0.5, 0, 0.5], ["Ge", "2d", 0, 0, 0.5], ["As", "8l", 0.2334, 0.1037, 0.7336]], "relaxed_in": "r²SCAN+rVV10", "starting_structure": "a calculated one, made by putting other elements into a structure from the Materials Project or the Crystallography Open Database and relaxing it with the learned potential PET-OMat"}, "ground_state": {"method": "r²SCAN+rVV10", "program": "dft", "energy_above_hull_meV_per_atom": 10, "magnetic_order": "none"}, "notes_on_the_results": {"notes": ["HSE06 puts the conduction bottom at Γ, so the electrons' masses may differ from these.", "The remaining notes are on the crystal's structure and ground state.", "At its size, the gap in r²SCAN+rVV10 is typically 20 to 40% too narrow, by our tests, and can be under half the real one."]}, "run_times": {"this_property": ["r²SCAN+rVV10 single point with band energies, 6 runs (10 atoms, 96 k-points): from 18 s (bands at 42 k-points) to 33 s (bands at 320 k-points) on 16 vCPUs (Intel Xeon), summing to 2.5 min.", "r²SCAN+rVV10 single point with band energies (10 atoms, 96 k-points, bands at 2 k-points): 19 s on 4 vCPUs (Intel Xeon).", "BoltzTraP2, band interpolation and Boltzmann transport (10 atoms, 4 bands, 771 irreducible k-points): 17 s on 4 vCPUs (AMD EPYC).", "Together these used 42 vCPU-minutes."]}}